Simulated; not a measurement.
{"formula": "Ba3Lu4O9", "space_group": "R3", "property": "point defect", "of": {"defect": "interstitial Ba"}, "method": {"name": "r²SCAN supercell at one k-point, searched from several starting structures in PBEsol, corrected for its size, and set against HSE06's band edges", "program": "VASP 6.6.1, with our DFT code for the band edges and the permittivity, and pydefect 0.10.1 for the correction", "known_error": "This sort of defect wasn't checked systematically, but donors' levels deeper than 0.1 eV were 0.4 eV from measured ones on average, and anion vacancies' 0.6 eV; formation energies were 0.5 eV off for Schottky and Frenkel pairs, nearly all in halides, and a like calculation of neutral oxygen vacancies was 0.8 eV off."}, "notes": ["Charges from +2 to 0 were calculated, in a supercell of 64 atoms whose images lie 10.8 Å apart. There, at one mean-value k-point, away from Γ, VASP relaxed 32 defect structures with PBEsol, and then, with r²SCAN, the best at each charge that the defect held. A relaxation stops, often at its first step in the second functional, once it is predicted to gain under 4 meV more in the first or 8 meV in the second, and that gain is counted. One that runs out of steps may have up to 50 meV left. The size correction (after Kumagai and Oba) uses a static permittivity of 19 to 45 by axis.", "Each charge's spin was chosen at a k-point that splits degenerate levels, and in PBEsol unless another came close there, so a higher one may be the true one. Only its likeliest places were calculated, so a lower one may have been missed. Only the nearest neighbours are listed, so longer bonds may be left out.", "The remaining notes are on the crystal's structure and ground state.", "The gap in r²SCAN is typically 20 to 30% too narrow, by our tests."], "caution": "Some of these results are doubtful; see the notes after them.", "values": {"stable_charges": null, "transition_levels": null}, "structure": {"cell": {"a": 5.999, "c": 24.866}, "sites": [["Ba", "3a", 0, 0, 0], ["Ba", "3a", 0, 0, 0.1617], ["Ba", "3a", 0, 0, 0.5829], ["Lu", "3a", 0, 0, 0.2987], ["Lu", "3a", 0, 0, 0.4233], ["Lu", "3a", 0, 0, 0.7373], ["Lu", "3a", 0, 0, 0.8623], ["O", "9b", 0.0009, 0.5412, 0.5808], ["O", "9b", 0.0137, 0.443, 0.0247], ["O", "9b", 0.1134, 0.7646, 0.4683]], "relaxed_in": "r²SCAN", "starting_structure": "a calculated one from the Materials Project"}, "ground_state": {"method": "r²SCAN", "program": "our DFT code", "energy_above_hull_meV_per_atom": 0, "magnetic_order": "none"}, "notes_on_the_results": {"notes": ["The band edges are HSE06's, by our DFT code, 5.0 eV apart. Aligned by the mean electrostatic potential, HSE06's valence-band top lies 0.93 eV below r²SCAN's, and its conduction-band bottom 0.14 eV above r²SCAN's, whose gap is 3.92 eV with the supercell's settings. Unless it is said below, a deep level stays put while those edges move, so its depth changes by that edge's shift.", "The defect's levels aren't settled, since at a charge of 0 the whole cell rearranged. Started from the same rearrangement, the perfect supercell gains nothing that matters in PBEsol, so the rearrangement is the defect's own, and reaches too far for this cell.", "The study goes on without counting those runs of the defect, so none of the numbers below is settled. As the Fermi level rises through the gap, the defect's charge goes from +2 to +1, then 0. (+2/+1) lies 4.21 eV above the valence-band top and 0.79 eV below the conduction-band bottom: its electron traps itself on and around one Ba (one with 6 O neighbours). That comes from the closed shell's own orbital, counted from the band edge, which avoids the self-interaction that spreads such a carrier. This level moves with that edge, so HSE06's shift is no part of its depth. In our tests an electron that spreads this far over its neighbours came out up to 1 eV deeper than in HSE06, where that charge often wasn't stable. (+1/0) isn't settled: it comes out 4.70 eV above the valence-band top and 0.30 eV below the conduction-band bottom, but would move towards the trapped electron's level by as much as that one is too deep. The crossing (+2/0) doesn't depend on that, and lies 4.45 eV above the valence-band top.", "At a charge of +2, it has 6 O at 2.48 to 2.96 Å, 1 Ba at 2.83 Å and 1 Lu at 2.96 Å, and one Ba atom has moved 1.4 Å away from it. At a charge of 0, with two unpaired electrons and 60% of the atoms' spin on five Ba and one Lu, it has 5 O at 2.51 to 2.80 Å, 2 Lu at 2.90 Å and 1 Ba at 3.05 Å, and one O atom has moved 1.0 Å away from it. At a charge of +1 the defect has the trapped electron. 28% of its orbital is on one Ba, with 21% on another Ba and 23% in all on two Lu, up to 5.8 Å away. The first Ba's 6 bonds to O, of 2.48 to 2.96 Å, lengthen by between 0.01 and 0.08 Å.", "Formation energy, not settled: 2.22 eV with the Fermi level in mid-gap (−2.77 eV at the valence-band top and 6.13 eV at the conduction-band bottom), under the conditions of growth that favour the defect most, with a chemical potential, counted from the element at 0 K, of 0.00 eV for Ba, in equilibrium with elemental Ba. Under the conditions that favour it least, it costs 4.62 eV more. Where the energy is below zero, the defect would form until it had moved the Fermi level.", "At a charge of +1 the defect can capture a hole from the valence-band top, which frees 4.21 eV. Its luminescence isn't settled, since its levels aren't, so these numbers are only for information. The atoms then move, by 1.4 amu^½ Å in mass-weighted distance, and give 0.49 eV to phonons, so the emission peaks at 3.72 eV. Of that relaxation, 0.32 eV is the correction for the cell's size, mostly for the ions' polarisation beyond it. The motion and its forces are only those within the cell. By the forces that set off that motion, the phonons' mean energy is 53 meV, and so the Huang–Rhys factor is 9.3. That makes the band 0.38 eV wide at half its height in the cold, and 0.43 eV at 300 K. The two states' parabolas cross 7.1 eV up, which is the classical barrier to capture without light. Any error in HSE06's gap passes into these energies.", "At a charge of +2 and 0 at least one starting structure didn't settle, or rearranged the whole cell, and is left out. No run was made at a negative charge, since the search stops where PBEsol shows no level of the defect's own for more electrons, so such a state isn't ruled out.", "These further numbers aren't settled. Another state at a charge of 0 isn't counted, since the whole cell rearranged. If it is counted, then by r²SCAN's own states, at +2, +1 and 0, without the trapped one, (+2/0) lies 0.86 eV below the conduction-band bottom."]}, "run_times": {"this_property": ["Our DFT code, r²SCAN single point (16 atoms, 49 k-points): 20 s on 4 vCPUs (Intel Xeon Platinum 8124M).", "Our DFT code, HSE06 single point with band energies (16 atoms, 25 k-points, bands at 5 k-points): 68 s on 16 vCPUs (AMD EPYC).", "Our DFT code, r²SCAN single point with band energies (16 atoms, 81 k-points, bands at 4 k-points): 38 s on 4 vCPUs (Intel Xeon Platinum 8175M).", "Our DFT code, r²SCAN DFPT Γ-point phonons, permittivity and Born charges with their ground state (16 atoms, 49 k-points, further k-points of its own for the field's response): 44 s on 16 vCPUs (AMD EPYC).", "pydefect, finite-size charge corrections, 27 runs: 2 to 5 s each on 4 vCPUs, summing to 67 s.", "Its runs, timed or not, include those on the perfect crystal, and any on an element, but not those behind its hull of competing phases."]}}